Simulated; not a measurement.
{"formula": "Zn2SnO4", "space_group": "Imma", "property": "thermal expansion", "method": {"name": "the quasi-harmonic approximation to first order (Grüneisen's relation), by finite displacements in r²SCAN", "program": "The DFT code for the forces and stresses, with our own scripts for the phonons and their sums", "known_error": "In our test of r²SCAN on 31 insulators without moments, mostly simple and all bonded in three dimensions, the mean coefficient near 300 K was typically 9% from the measured one, and nine in ten were within 20%, while the seven whose axes were compared, all uniaxial, were typically 1 × 10⁻⁶/K off along an axis and 4 at worst, which a crystal that expands more may exceed."}, "notes": ["The phonons are frozen waves at 4 special wavevectors, in supercells of up to 28 atoms, with the crystal pulled and pushed by up to 0.8%.", "The modes and the stiffness are kept as at 0 K, so above 300 K a real crystal's coefficient usually rises further than these do.", "The full quasi-harmonic approximation, which lets the crystal soften as it swells and here, as a simplification, takes each frequency as a straight line in the strain, tends to overshoot in insulators.", "The middle third of the modes may mix unlike ones, so its mean frequency may be that of none of them.", "The listed modes are at the volume of 0 K, and their Grüneisen parameters are for pressure from all sides. A single mode's is less sure than a group's, above all at a low frequency.", "Left out are defects, melting and other changes of phase, and any anharmonicity beyond the modes' shift with strain.", "A mean coefficient is over the directions, and at one temperature unless a range is named. The bulk moduli are Reuss's bound. Those at 0 and 300 K are the static lattice's at those temperatures' volumes, so they have only the softening that comes from swelling. The modes are grouped by frequency, and their Grüneisen parameters are weighted by heat capacity. Those, the thermal pressures and any compliances are at the volume of 0 K with zero-point motion, and the mean coefficient is the thermal pressure over three times the modulus there.", "Wavevectors q are in the reciprocal axes of the conventional cell.", "The values leave out spin–orbit coupling.", "The remaining notes are on the crystal's structure and ground state.", "The gap of an oxide of Zn, Cd, In or tetravalent Sn in r²SCAN is often half the real one."], "caution": "The crystal's structure or ground state is in some doubt; see the notes after the results.", "structure": {"cell": {"a": 5.996, "b": 6.236, "c": 8.672}, "sites": [["Zn", "4c", 0.25, 0.25, 0.25], ["Zn", "4e", 0, 0.25, 0.641], ["Sn", "4a", 0, 0, 0], ["O", "8h", 0, 0.0168, 0.2348], ["O", "8i", 0.2332, 0.25, 0.0008]], "relaxed_in": "r²SCAN", "starting_structure": "a calculated one from the Materials Project"}, "values": {"mean_linear_expansion_at_300_K_1e-6_per_K": 7.3, "expansion_by_axis_at_300_K_1e-6_per_K": {"a": 6.6, "b": 6.0, "c": 9.2}, "thermal_pressure_by_axis_at_300_K_MPa_per_K": {"a": 3.2, "b": 3.6, "c": 3.5}, "compliances_at_0_K_per_TPa": {"S11": 6.6, "S22": 4.41, "S33": 8.77, "S12": -0.3, "S13": -3.84, "S23": -2.58}, "mean_linear_expansion_by_temperature_1e-6_per_K": {"100 K": 2.5, "200 K": 5.6, "300 K": 7.3, "400 K": 8.1, "500 K": 8.5, "700 K": 8.9, "1000 K": 9.2, "1300 K": 9.3}, "mean_linear_expansion_from_300_to_1000_K_1e-6_per_K": 8.7, "fully_quasi_harmonic_expansion_at_300_K_1e-6_per_K": 7.5, "mean_gruneisen_parameter_at_300_K": 1.23, "mean_frequency_by_third_of_the_modes_cm-1": {"lowest": 142, "middle": 328, "highest": 534}, "gruneisen_parameter_by_third_of_the_modes": {"lowest": 0.9, "middle": 1.5, "highest": 1.3}, "part_of_mean_expansion_by_third_of_the_modes_1e-6_per_K": {"lowest": 2.2, "middle": 3.1, "highest": 2.0}, "thermal_pressure_at_300_K_MPa_per_K": 3.4, "zero_point_swelling_percent_of_volume": 0.72, "volume_at_300_K_Å3_per_atom": 11.71, "density_at_300_K_g_per_cm3": 6.35, "static_bulk_modulus_GPa": 162, "bulk_modulus_at_0_K_GPa": 158, "bulk_modulus_at_300_K_GPa": 156, "heat_capacity_at_constant_pressure_at_300_K_J_per_K_mol_atoms": 19.9, "specific_heat_at_300_K_J_per_g_K": 0.443, "calculated_wavevectors": [{"at": "q = (0, 1/2, 1/2)", "percent_of_zone": 25.0, "modes_as_cm-1_and_gruneisen_parameter": [[72, 0.1], [85, -0.5], [85, -0.2], [94, 0.7], [97, 0.5], [135, 0.6], [143, 1.3], [148, 1.1], [170, 1.41], [171, 1.62], [178, 1.25], [187, 1.64], [207, 1.05], [209, 1.33], [225, 1.38], [231, 1.22], [233, 1.79], [253, 1.51], [282, 1.64], [293, 1.88], [315, 1.47], [321, 1.5], [341, 1.47], [351, 1.74], [410, 1.17], [416, 1.6], [436, 1.2], [437, 1.12], [456, 1.58], [467, 1.5], [475, 1.55], [482, 1.28], [486, 1.4], [490, 1.51], [508, 1.19], [526, 0.98], [530, 1.55], [549, 1.33], [622, 1.15], [622, 1.09], [624, 1.38], [626, 1.32]]}, {"at": "q = (0, 0, 1)", "percent_of_zone": 25.0, "modes_as_cm-1_and_gruneisen_parameter": [[78, 0.0], [97, -0.3], [105, 0.1], [116, 0.3], [141, 0.5], [145, 1.4], [146, 0.8], [150, 1.8], [151, 1.5], [151, 2.0], [175, 1.8], [184, 1.47], [190, 0.48], [195, 1.65], [211, 2.11], [224, 1.81], [245, 1.4], [261, 1.18], [283, 0.81], [285, 1.96], [347, 1.43], [359, 2.33], [362, 1.7], [368, 1.1], [389, 1.9], [403, 1.16], [415, 1.26], [447, 1.21], [451, 0.86], [460, 1.31], [464, 2.23], [493, 1.22], [496, 1.59], [500, 1.03], [517, 1.31], [533, 1.09], [563, 1.36], [573, 0.97], [595, 1.47], [601, 1.43], [606, 1.34], [635, 1.11]]}, {"at": "q = (1/2, 1/2, 0)", "percent_of_zone": 25.0, "modes_as_cm-1_and_gruneisen_parameter": [[97, 0.0], [97, 0.0], [103, -0.1], [103, -0.1], [133, 1.4], [133, 1.4], [145, 1.6], [145, 1.6], [154, 1.3], [154, 1.3], [184, 1.67], [184, 1.67], [198, 0.99], [198, 0.99], [229, 1.68], [229, 1.68], [257, 1.36], [257, 1.36], [287, 1.93], [287, 1.93], [348, 1.6], [348, 1.6], [354, 1.31], [354, 1.31], [397, 1.18], [397, 1.18], [434, 1.34], [434, 1.34], [454, 1.54], [454, 1.54], [485, 1.46], [485, 1.46], [497, 1.27], [497, 1.27], [536, 1.28], [536, 1.28], [550, 1.16], [550, 1.16], [602, 1.38], [602, 1.38], [619, 1.24], [619, 1.24]]}, {"at": "q = (1/2, 0, 1/2)", "percent_of_zone": 25.0, "modes_as_cm-1_and_gruneisen_parameter": [[68, 0.3], [74, 0.4], [98, -0.8], [106, 0.8], [115, 0.6], [127, 1.4], [139, 0.6], [142, 1.2], [162, 1.0], [163, 0.5], [174, 1.95], [175, 1.81], [177, 1.94], [202, 1.65], [227, 1.19], [245, 1.27], [253, 1.94], [281, 1.72], [302, 1.05], [329, 1.47], [332, 1.4], [335, 1.43], [336, 2.02], [359, 1.2], [371, 2.11], [377, 1.74], [413, 1.22], [447, 1.08], [449, 1.24], [454, 1.15], [476, 1.37], [495, 1.72], [497, 1.43], [501, 1.1], [512, 1.07], [513, 1.51], [557, 1.58], [572, 1.28], [577, 1.48], [586, 1.05], [634, 1.23], [646, 1.2]]}]}, "measured": ["Measured on Zn2SnO4 (inverse cubic spinel, Fd-3m): bulk modulus 150 GPa (300 K, high-pressure synchrotron powder XRD).", "Measured on Zn2SnO4 (spinel, Fd-3m): density 6.393 g/cm³ (X-ray density)."], "ground_state": {"method": "r²SCAN", "program": "dft", "energy_above_hull_meV_per_atom": 19, "magnetic_order": "none"}, "notes_on_the_results": {"notes": ["As a check, a set that samples the zone more coarsely (2 special wavevectors, in supercells of up to 28 atoms) gives a mean coefficient of 7.4 × 10⁻⁶/K and a mean Grüneisen parameter of 1.25, both at 300 K. Along an axis the two sets' coefficients differ by up to 0.4 × 10⁻⁶/K. Both sets were chosen by the learned potentials PET-OMAD and PET-MAD, which give 8.1 and 7.3 × 10⁻⁶/K for the mean coefficient at 300 K, on structures that the potentials relaxed and DFT didn't.", "In the coarser set of wavevectors, the Grüneisen parameters of the groups of modes differ by up to 0.04, and their mean frequencies by up to 2%.", "Modes with a negative Grüneisen parameter cancel 1% of what the rest adds to the mean coefficient. In the coarser set that share is 1%.", "In DFT the crystal has no imaginary mode at the wavevectors that were calculated for these numbers, near the volume that zero-point motion gives it. It is stable throughout the zone in the learned potentials PET-OMAD, PET-MAD and PET-OMat, on structures that the potentials relaxed and DFT didn't.", "A separate calculation of its harmonic spectrum, by frozen waves, found no imaginary mode at its own wavevectors.", "The remaining notes are on the crystal's structure and ground state.", "Learned potentials relaxed some other structures of this formula and put them higher, and DFT didn't calculate them, so one may still be lower."]}, "run_times": {"this_property": ["The learned potential PET-OMAD, relaxation, and quasi-harmonic phonons in supercells (14-atom unit cell): 3.7 min on 4 vCPUs (AMD EPYC).", "The learned potential PET-MAD, relaxation, and quasi-harmonic phonons in supercells (14-atom unit cell): 4.4 min on 4 vCPUs (AMD EPYC).", "The learned potential PET-OMat, relaxation, and quasi-harmonic phonons in supercells (14-atom unit cell): 3.6 min on 4 vCPUs (AMD EPYC).", "r²SCAN single point, 26 runs (14 atoms, 144 k-points): 7 to 13 s each on 4 vCPUs (AMD EPYC), summing to 3.7 min.", "r²SCAN single point, 282 runs (28 atoms): from 13 s (72 k-points) to 30 s (90 k-points) on 16 vCPUs (AMD EPYC), summing to 95 min.", "Together these used 26 vCPU-hours."]}}